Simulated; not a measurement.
{"formula": "Rb4KCuSb2", "space_group": "R-3m", "property": "Mössbauer parameters", "of": {"nucleus": "121Sb"}, "method": {"name": "r²SCAN+rVV10", "program": "dft", "known_error": "In our tests its isomer shifts missed 16 measured ones by 0.5 mm/s on average, and its quadrupole couplings missed 83 measured ones of various elements, three of them Sb's, by 10% in the median."}, "notes": ["The parameters are for atoms at rest. Velocities are for the γ ray of 37.13 keV. The coupling is eQVzz, for the ground level's tabulated quadrupole moment Q of −543 mb (Stone, IAEA, INDC(NDS)-0833, 2021).", "The isomer shift is against InSb, from the density at the nucleus by a straight line that is fitted to the measured shifts of 16 sites. In our tests that line put InSb itself at +0.47 mm/s, and not at zero. How well it ranks similar crystals hasn't been tested.", "Spin–orbit coupling is left out, which can move the gradients at and beside Sb. In our tests it moved some heavy elements' by next to nothing, and Bi's in Bi₂Se₃ by over half.", "The remaining notes are on the crystal's structure and ground state.", "Without spin–orbit coupling, a narrow gap in r²SCAN+rVV10 of a compound of Sb, Te, Hg or Tl can be too wide as well as too narrow."], "structure": {"cell": {"a": 6.116, "c": 28.431}, "sites": [["Rb", "6c", 0, 0, 0.1394], ["Rb", "6c", 0, 0, 0.284], ["K", "3a", 0, 0, 0], ["Cu", "3b", 0, 0, 0.5], ["Sb", "6c", 0, 0, 0.4129]], "relaxed_in": "r²SCAN+rVV10", "starting_structure": "a calculated one from the Open Quantum Materials Database"}, "values": {"sites": {"Sb": {"isomer_shift_mm_per_s": 1.09, "quadrupole_coupling_mm_per_s": -0.05, "Vzz_1e21_V_per_m2": 0.104, "asymmetry": 0, "Vzz_axis": "along c (towards a neighbouring Cu)"}}}, "ground_state": {"method": "r²SCAN+rVV10", "program": "dft", "energy_above_hull_meV_per_atom": 25, "magnetic_order": "none"}, "notes_on_the_results": {"notes": ["By Löwdin's projections, Sb's valence shell holds 1.75 s and 4.70 p electrons, of which the p orbital along the axis of Vzz holds 1.48 electrons, and the two across it 1.61 each on average. These counts move charge from anions to cations, so they compare only between sites with like neighbours, and to about 0.03 electron. In our tests an imbalance of under 0.2 electron followed the gradient poorly. In a few test crystals an s electron was worth about −19 mm/s of shift, and a p electron +1."]}, "run_times": {"this_property": ["r²SCAN+rVV10 single point with electric field gradients (8 atoms, 196 k-points): 30 s on 4 vCPUs (Intel Xeon).", "r²SCAN+rVV10 single point (8 atoms, 196 k-points): 19 s on 4 vCPUs (AMD EPYC).", "Together these used 3.3 vCPU-minutes."]}}